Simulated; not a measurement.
{"formula": "YRhAs", "space_group": "P2_1/m", "property": "plasma frequency and Fermi velocity", "method": {"name": "r²SCAN", "program": "The DFT code and BoltzTraP2 26.3.1", "known_error": "In our tests on 28 metals, its plasma frequencies missed the measured ones by 13% in the median and were mostly too high, most of all in the magnets Fe and FeSn, at 1.7 and 2.6 times the measured."}, "notes": ["BoltzTraP2 interpolated the bands from 1260 irreducible k-points. The sums over the Fermi surface are at 300 K, without spin–orbit coupling. The plasma frequency is Drude's, unscreened. All electrons are taken to have one mean free path λ, which isn't calculated. Correlations that make electrons heavier are left out."], "caution": "The crystal's structure or ground state is in some doubt; see the notes after the results.", "values": {"plasma_frequency_eV": 2.46, "rms_fermi_velocity_1e5_m_per_s": 2.72, "resistivity_times_mean_free_path_1e-16_ohm_m2": 23.7, "lowest_plasma_frequency_eV": 1.38, "highest_plasma_frequency_eV": 3.7, "resistivity_times_mean_free_path_along_best_axis_1e-16_ohm_m2": 11.2, "resistivity_times_mean_free_path_along_worst_axis_1e-16_ohm_m2": 61.0}, "structure": {"cell": {"a": 6.886, "b": 4.022, "c": 11.987, "beta": 91.06}, "sites": [["Y", "2e", 0.0271, 0.25, 0.2065], ["Y", "2e", 0.5274, 0.25, 0.1219], ["Y", "2e", 0.6568, 0.25, 0.4215], ["Rh", "2e", 0.1574, 0.25, 0.9559], ["Rh", "2e", 0.6391, 0.25, 0.7059], ["Rh", "2e", 0.9959, 0.25, 0.5892], ["As", "2e", 0.2251, 0.25, 0.417], ["As", "2e", 0.2687, 0.25, 0.7479], ["As", "2e", 0.7737, 0.25, 0.9256]], "relaxed_in": "r²SCAN", "starting_structure": "a calculated one from the Alexandria database"}, "ground_state": {"method": "r²SCAN", "program": "dft", "energy_above_hull_meV_per_atom": 47, "magnetic_order": "none"}, "notes_on_the_results": {"notes": ["The plasma frequency is 3.70 eV along b, 1.59 at 28° from the normal to the bc plane and 1.38 along [10−1], with a root mean square of 2.46. On their own k-mesh, these sums have 0.58 states per eV and atom at the Fermi level.", "The resistivity times λ is 11.2 × 10⁻¹⁶ Ω m² along b, 48.1 at 27° from [101] and 61.0 at 4° from [10−1], with a harmonic mean of 23.7.", "The remaining notes are on the crystal's structure and ground state.", "Another structure of this formula, one built by analogy with a form of CeRhAs, in space group Pnma, lies 5 meV per atom below the crystal."]}, "run_times": {"this_property": ["r²SCAN single point with band energies, 8 runs (18 atoms, 144 k-points): from 23 s (bands at 72 k-points) to 90 s (bands at 320 k-points) on 16 vCPUs (Intel Xeon), summing to 8.2 min.", "BoltzTraP2, band interpolation and Boltzmann transport, 4 runs (18 atoms, 9 bands): from 2 s (72 irreducible k-points) to 6 s (1,260 irreducible k-points) on 4 vCPUs (AMD EPYC), summing to 13 s.", "Together these used 2.2 vCPU-hours."]}}